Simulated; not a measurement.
{"material": "amorphous C₅₀H₅₀ at 1.538 g/cm³", "family": "covalent amorphous films", "design": {"base": "C", "second": "H", "second_percent": 50, "third": null, "third_percent": 0, "fourth": null, "fourth_percent": 0, "packing": 69}, "nominal_atomic_percent": {"C": 50.0, "H": 50.0}, "method": "Learned potentials (NEPs) cooled 6 melts of about 152 atoms (starting temperature 3900 to 4000 K) at 8.5 to 140 K/ps, at the design's density. Of several coolings of each, the amorphous one of lowest energy was annealed by the learned potential PET-MAD. The amorphous ones were 6 from NEP89. r²SCAN+rVV10 then relaxed each glass's atoms at 0 K. Springs hindered gas molecules from forming while it was hot, and where there is Si they also hinder any O from bonding to C or H. The density is an input. So fast a quench leaves far more dangling bonds than a real film has, and the composition may really crystallise or unmix. VASP then calculated the cells in r²SCAN+rVV10 at one k-point, without spin. A cell counts as relaxed if no force is over 0.15 eV/Å. A learned potential proposes how the ions follow a strain or a field, and directions in which it slides are pinned. That can leave one cell's modulus a fifth too high. The moduli are Voigt's averages, an upper bound. Neighbours are counted within 0.4 Å of the sum of their covalent radii but not across four-membered rings, and their means are over the atoms other than hydrogen. The mean bond length averages each kind of bond's median, and leaves out bonds to hydrogen. The formation energy is from the elements' crystals and molecules, whose runs had their own cutoff and k-meshes, with no correction. The electrons' responses are plain r²SCAN's. The spectrum is of independent electrons on a finer mesh, with the empty bands raised by HSE06's shift. The index is at 633 nm, from ε∞ in a finite field, with that spectrum's dispersion. A defect's absorption can pull a cell's index below √ε∞.", "check_against_measurements": {"summary": "Against measurements on deposited films, at their measured densities, this method's mean error, and its root-mean-square error in a change, were: Young's modulus 15% high and 31% (9 cases, and 4 with no value); index 31% high and 76% (10 cases, and 7 with no value); dielectric constant κ 4% low and 23% (13 cases, and 1 with no value). Over amorphous materials of all sorts, they were 1% high and 2% for 50 bond lengths, and 1% high and 13% for 53 coordination numbers. The index did no better than predicting no change. No formation energy or thermal conductivity was compared.", "properties": {"Young's modulus": {"bar": "missed, with an error in a change of 31%, against a bar of 22% and 143% for predicting no change", "least_change_taken_as_resolved": "37%"}, "dielectric constant κ": {"bar": "missed, with an error in a change of 23%, against a bar of 15% and 40% for predicting no change", "least_change_taken_as_resolved": "27%"}, "mean bond length": {"bar": "missed, with an error in a change of 2.7% among films, against a bar of 2% and 22% for predicting no change", "least_change_taken_as_resolved": "4%"}, "mean coordination number": {"bar": "missed, with an error in a change of 13% (15% among films), against a bar of 10% and 69% for predicting no change", "least_change_taken_as_resolved": "17%"}}, "failed": {"refractive index": "an error in a change of 76%, against a bar of 3.5% and 18% for predicting no change"}}, "caution": "Some of these results are doubtful; see the notes after them.", "density_g_per_cm3": {"mean": 1.538, "standard_error": 0.0, "cells": 5}, "youngs_modulus_gpa": {"mean": 57.616, "standard_error": 3.412, "cells": 5}, "mean_coordination": {"mean": 3.395, "standard_error": 0.025, "cells": 5}, "mean_bond_length_angstrom": {"mean": 1.477, "standard_error": 0.006, "cells": 5}, "formation_energy_ev_per_atom": {"mean": 0.067, "standard_error": 0.009, "cells": 5}, "pressure_gpa": {"mean": 4.127, "standard_error": 0.251, "cells": 5}, "reuss_lower_bound_on_youngs_modulus_gpa": 42.347, "neighbours": {"C": {"C": {"number": 2.395, "median_distance_angstrom": 1.477}, "H": {"number": 1.0, "median_distance_angstrom": 1.091}}, "H": {"C": {"number": 1.0, "median_distance_angstrom": 1.091}}}, "notes_on_the_results": {"remarks": ["At this density 1 of the 6 melts ended with a large hole, or with no network that runs through the cell in all three directions, and is left out.", "Cell 1 gave no response to a field. The electrons didn't reach self-consistency.", "Cell 3 gave no response to a field. The electrons didn't reach self-consistency.", "Cell 4 gave no response to a field. The electrons didn't reach self-consistency.", "The cells together hold free molecules, which a real film might lose: 1 C2H6, 3 CH4.", "HSE06's highest filled and lowest empty levels at Γ, which may be a defect's, lie 0.48, 2.04, 0.74 eV apart in the cells. It puts the six levels on each side of the gap 0.68 eV further apart, on average, than r²SCAN does."]}, "run_times": ["melt and quenches on learned NEPs in LAMMPS, and an anneal on PET-MAD-S 1.6, 6 runs (152 atoms): 10,534 to 12,219 s each on 4 vCPUs (AMD EPYC).", "r²SCAN+rVV10 relaxation in VASP, 5 runs (152 atoms): 522 to 4,660 s each on 16 vCPUs (AMD EPYC, Intel Xeon).", "a step, with no result, 3 runs: 3,124 to 4,181 s each on 16 vCPUs (AMD EPYC, Intel Xeon).", "r²SCAN+rVV10 elastic constants in VASP, 5 runs (152 atoms): 935 to 2,446 s each on 16 vCPUs (AMD EPYC, Intel Xeon).", "HSE06 levels in VASP, 3 runs (152 atoms): 57 to 338 s each on 16 vCPUs (AMD EPYC, Intel Xeon).", "r²SCAN optical spectrum in VASP, 3 runs (152 atoms): 329 to 1,789 s each on 16 vCPUs (AMD EPYC, Intel Xeon)."]}